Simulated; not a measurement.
{"formula": "LaCeSbO2", "space_group": "I4mm", "property": "magnetic ordering temperature, exchange couplings and magnons", "method": {"name": "r²SCAN linear response, with a classical Monte Carlo", "program": "The DFT code and UppASD 6.0.2", "known_error": "Our tests had too few crystals with such spins to give its error, but a weak ferromagnet's temperature can be over ten times too high."}, "notes": ["These values belong to the calculated collinear order, which may well not be the real one, and another order would have others.", "The spins are turned slightly, with all the electrons free to relax, and the energy is mapped on E = −Σ J e·e over pairs of unit vectors, so a positive J favours parallel spins.", "The response is on a k-mesh of 432 points, with 112 empty bands and a smearing of 0.1 eV.", "The Curie–Weiss temperature is much rougher than an ordering temperature, and can have the wrong sign where couplings compete.", "The remaining notes are on the crystal's structure and ground state.", "r²SCAN leaves the 4f electron of trivalent Ce at the Fermi level, which can make an insulator a metal. A partly filled 4f shell has several states in r²SCAN, and a calculation can end in one that is up to 0.1 eV per atom above the lowest.", "Without a U, r²SCAN can turn an insulating oxide or halide with moments into a metal.", "r²SCAN can give a metal moments that are too large, or that the real one lacks, and can choose the wrong order."], "caution": "Some of these results are doubtful; see the notes after them.", "structure": {"cell": {"a": 4.024, "c": 13.398}, "sites": [["La", "2a", 0, 0, 0], ["Ce", "2a", 0, 0, 0.3179], ["Sb", "2a", 0, 0, 0.6622], ["O", "4b", 0, 0.5, 0.4036]], "relaxed_in": "r²SCAN", "starting_structure": "a calculated one from the Alexandria database"}, "values": {"neel_temperature_K": null}, "ground_state": {"method": "r²SCAN", "program": "dft", "energy_above_hull_meV_per_atom": 0, "magnetic_order": "antiferromagnetic"}, "notes_on_the_results": {"notes": ["Because of the f moments of Ce, none of the figures below is given as a value.", "An oxide or a halide without a gap is often a false metal, whose couplings can be far from the real crystal's.", "In this calculation it is a metal. Its spins are Ce 0.55 μB, with what they induce around them. Spin–orbit coupling is left out, and the functional describes the f moments of Ce badly, so what follows may be far from the truth.", "The chief couplings in meV, each with the first atom's number of such neighbours and how their spins lie: Ce–Ce +3.21 (2 at 4.02 Å, parallel), +0.35 (2 at 4.02 Å, opposed), −1.94 (4 at 5.69 Å, opposed), +0.06 (8 at 7.28 Å, half opposed), −1.85 (4 at 8.05 Å, parallel), −0.75 (4 at 9.00 Å, parallel), −0.27 (4 at 9.00 Å, opposed). They are chosen by strength, number and nearness, and the strongest left out is Ce–Ce −0.41 (2 at 12.07 Å, opposed), +0.23 (2 at 12.07 Å, parallel).", "All of one atom's couplings add up to: Ce +5.20 meV. In such a sum each counts as positive where it favours this order. The model fades them out between 7 and 14 Å, and each sum is of the faded ones, though the chief couplings are given whole. Pairs that the crystal's symmetry relates have different couplings in this order, which no Heisenberg model on a rigid lattice would give. One cause may be that the order strains the cell, so that the pairs' lengths differ from those listed by up to 0.03 Å. The couplings are therefore averaged, and then add up to: Ce +0.80 meV. In the model, parallel spins lie 5.6 meV per spin above this order, with the structure held.", "Cooled in UppASD, the model ends in a spiral or canted state, 3.9 meV per spin below this order. That gain is 90.7% of the cooled state's energy. In that state the Ce–Ce pairs at 5.69 Å that are opposed in this order have a mean cosine of +0.05, and the Ce–Ce pairs at 8.05 Å that are parallel in this order have a mean cosine of −0.90. That is for the averaged couplings. With those that were calculated, a small turn lowers this order's energy markedly, so a canted state or another order may lie lower.", "In a classical Monte Carlo (UppASD) the cooled state orders at 15 K, against 33 K in mean field. That state isn't the collinear order that was calculated. Couplings from small turns may not hold so far from the calculated order, so they suggest only that turning some spins would lower it. In one direction its order has next to no stiffness, since its layers or chains are hardly coupled or since couplings cancel, and a lone layer or chain of such spins never quite orders. So the Monte Carlo's figure is only an estimate: the temperature at which the order spreads across the finite sample that was simulated, or across one of its layers. Whether and where the real crystal orders would depend on its anisotropy and on quantum fluctuations, which are left out. The Curie–Weiss temperature is −41 K.", "The remaining notes are on the crystal's structure and ground state.", "In its magnetic order, a distortion strains the crystal by up to 0.4%, which is averaged out in the structure that is given."]}, "run_times": {"this_property": ["r²SCAN single point (10 atoms, 80 k-points, spin-polarised, light settings): 26 s on 4 vCPUs (Intel Xeon).", "r²SCAN single point with exchange couplings (10 atoms, 432 k-points, spin-polarised): 15 min on 32 vCPUs (Intel Xeon).", "UppASD, classical Heisenberg Monte Carlo temperature scan with the model's ground state (2 spins and 110 couplings per cell, supercells of some thousands of spins): 20 s on 16 vCPUs (AMD EPYC).", "Together these used 8.1 vCPU-hours."]}}